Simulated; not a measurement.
{"formula": "KNaLaNbO5", "space_group": "P4/nmm", "property": "large polarons", "method": {"name": "r²SCAN, by Fröhlich's model and Feynman's solution of it, from the band masses, the Born charges and the vibrations at Γ", "program": "dft", "known_error": "In our tests on six simple semiconductors and halides, the electrons' coupling lay within 20% of the value that follows from measurements in five (listed by Devreese, arXiv:cond-mat/0004497) and was half of it in CuCl (whose measured phonon we took from memory), and holes, edges of d or f bands and compounds of Pb, Bi or Po weren't tested."}, "notes": ["Masses are in electron masses, at the polar phonons' energy from each band edge, and α is the Fröhlich coupling. The model leaves out short-range forces, which can trap a carrier whatever its α.", "The remaining notes are on the crystal's structure and ground state.", "In a wide-gap oxide of Ti, V, Nb, Ta, Mo or W, the gap in r²SCAN is typically 0 to 15% below the measured edge of absorption, by our tests."], "caution": "Some of these results are doubtful; see the notes after them.", "structure": {"origin_choice": 2, "cell": {"a": 5.796, "c": 8.271}, "sites": [["K", "2a", 0.75, 0.25, 0], ["Na", "2c", 0.25, 0.25, 0.2413], ["La", "2b", 0.75, 0.25, 0.5], ["Nb", "2c", 0.25, 0.25, 0.747], ["O", "2c", 0.25, 0.25, 0.9686], ["O", "8j", 0.0216, 0.0216, 0.6762]], "relaxed_in": "r²SCAN", "starting_structure": "a measured one from the Crystallography Open Database"}, "values": {"electron_frohlich_coupling": 3.75, "electron_polaron_binding_meV": 201, "electron_polaron_mass_m_e": 2.2, "hole_frohlich_coupling": 7.13, "hole_polaron_binding_meV": null, "hole_polaron_mass_m_e": null, "mean_longitudinal_polar_phonon_meV": 51}, "ground_state": {"method": "r²SCAN", "program": "dft", "energy_above_hull_meV_per_atom": 0, "magnetic_order": "none"}, "notes_on_the_results": {"notes": ["ε∞ is 3.39 and ε₀ is 13.8, and 1/ε∞ − 1/ε₀, as a mean over directions, is 0.222. The longitudinal polar modes that screen most lie between 21 and 91 meV. One mean stands for them only roughly.", "Electrons, at Z: the conductivity mass is 0.95, and α uses ⟨√m⟩² = 0.96. Summed over the polar modes, α is 3.75, and with a mean phonon of 51 meV the length √(ħ/2mω) is 8.9 Å. The polaron is bound by 201 meV, and its mass is 2.2.", "Holes, at R: the conductivity mass is 2.1, and α uses ⟨√m⟩² = 3.2, over 2 bands. Summed over the polar modes, α is 7.13, and with a mean phonon of 48 meV the length √(ħ/2mω) is 5.0 Å. The polaron is bound by 400 meV, and its mass is 240. With the band's anisotropy, the coupling is taken to add to the polaron's mass as α = 10.01 would in a round band. The bands' mixing, which is left out, would make the polaron heavier. By direction and band, the masses run from about 1.0 to 87 or more, so one mass stands for them only roughly. The polaron's binding and mass count as no value, since so strongly coupled a carrier may well trap itself and hop, which a large polaron's model doesn't describe."]}, "run_times": {"this_property": ["r²SCAN DFPT Γ-point phonons, permittivity and Born charges with their ground state (18 atoms, 36 k-points, further k-points of its own for the field's response): 37 s on 16 vCPUs (AMD EPYC).", "r²SCAN single point with band energies, 2 runs (18 atoms, 36 k-points): 5 s (bands at 49 k-points) and 8 s (bands at 56 k-points) on 16 vCPUs (AMD EPYC).", "r²SCAN single point with band energies, 3 runs (18 atoms, 36 k-points): from 5 s (bands at 1 k-point) to 12 s (bands at 9 k-points) on 4 vCPUs (AMD EPYC), summing to 27 s.", "Together these used 15 vCPU-minutes."]}}